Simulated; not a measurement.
{"formula": "TiS2I2", "space_group": "C2/m", "property": "spin–orbit splittings at the band edges", "method": {"name": "r²SCAN with spin–orbit coupling", "program": "dft", "known_error": "In our tests on 11 semiconductors with no atom heavier than tellurium, r²SCAN's split-off energies were typically 5% under the measured ones (in Carrier and Wei, arXiv:cond-mat/0403409), while its gaps are usually too narrow, and its spin splittings have had only one test against measurement (Sakano et al., arXiv:1205.3005)."}, "notes": ["The bands, and so the gap, were made self-consistent with spin–orbit coupling, with no atom moved.", "The crystal has an inversion, which with time reversal keeps every level twofold, so no band's spins are split.", "Coordinates of k are in the reciprocal axes of the conventional cell.", "The remaining notes are on the crystal's structure and ground state.", "With spin–orbit coupling a gap in r²SCAN+rVV10 is usually too narrow, so it needn't be nearer the real one than the gap without."], "caution": "The crystal's structure or ground state is in some doubt; see the notes after the results.", "structure": {"cell": {"a": 7.108, "b": 11.816, "c": 7.342, "beta": 110.61}, "sites": [["Ti", "4g", 0, 0.1328, 0], ["S", "4i", 0.1159, 0, 0.2809], ["S", "4i", 0.2832, 0, 0.1065], ["I", "8j", 0.2564, 0.2991, 0.2394]], "relaxed_in": "r²SCAN+rVV10", "starting_structure": "a calculated one, made by putting other elements into a structure from the Materials Project or the Crystallography Open Database and relaxing it with the learned potential PET-OMat"}, "values": {"r²SCAN_gap_without_the_coupling_eV": 0.92, "r²SCAN_gap_with_the_coupling_eV": 0.67, "valence_top_at": "zone-boundary point k = (0, 1, 0)", "conduction_bottom_at": "near k = (0.42, 0, −0.58)", "valence_spin_splitting_meV": 0, "valence_spin_splitting_coefficient_α_eV_Å": 0, "conduction_spin_splitting_meV": 0, "conduction_spin_splitting_coefficient_α_eV_Å": 0}, "ground_state": {"method": "r²SCAN+rVV10", "program": "dft", "energy_above_hull_meV_per_atom": 34, "magnetic_order": "none"}, "notes_on_the_results": {"notes": ["Without the coupling, neither edge is a threefold level that lies clear of the other bands, so no split-off energy is given.", "The remaining notes are on the crystal's structure and ground state.", "At its size, the gap in r²SCAN+rVV10 is typically 20 to 40% too narrow, by our tests, and can be under half the real one."]}, "run_times": {"this_property": ["r²SCAN single point, 2 runs (10 atoms): 14 s (32 k-points) and 30 s (160 k-points) on 4 vCPUs (AMD EPYC).", "r²SCAN single point with band energies (10 atoms, 84 k-points, bands at 151 k-points): 10 s on 16 vCPUs (Intel Xeon).", "r²SCAN single point with band energies, 2 runs (10 atoms, 84 k-points): 26 s (bands at 37 k-points) and 37 s (bands at 43 k-points) on 4 vCPUs.", "r²SCAN+SOC single point with band energies (10 atoms, 63 k-points, with a search for the band edges over many further k-points): 61 s on 16 vCPUs (Intel Xeon).", "Together these used 26 vCPU-minutes."]}}